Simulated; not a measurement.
{"material": "amorphous SiO₂/largely crystalline HfO₂ with an oxide layer of Tc", "family": "dipole layers between amorphous silica and largely crystalline hafnia", "design": {"dopant": "Tc", "codopant": null, "share": 50}, "added_cations_1e14_per_cm2": {"Tc": 7.26}, "method": "Learned potentials made this structure. NEP89 quenched the two films, and PET-MAD relaxed them, and then, with every mass set to 25 u, melted the middle of the stack at 5000 K, held it at 3200 K for 4.5 ps, cooled it to 1400 K in 9 ps and then to 100 K, and relaxed it. r²SCAN at 500 eV (PAW, Γ point, dipole correction) then relaxed it for up to 12 steps, towards 0.12 eV/Å. Atoms tagged 0 stayed where the potentials put them, and those tagged 2 moved as one body. The undoped stacks' and crystalline oxides' values were calculated beforehand in the DFT code, with the same PAW files. A threshold shift is the vacuum step of a blank, which is the same stack with a layer of HfO₂, less this stack's. In trials with Tc alone, no chain of bonds joined the silica to the hafnia in 8 of 11 cells. The shift of such a cell is that of two separate faces with the oxide between them, and not of a bonded gate stack.", "check_against_measurements": "This method missed its check: for six elements, differences between mean shifts were 0.32 V off, where 0.25 was allowed and predicting no change gives 0.44. That supports a large change's direction, and not its size. The other quantities are unchecked. No measured shift was compared for Tc.", "limits": "There is no silicon channel, gate metal or fixed charge, and the layer was put at the interface by hand. The potentials have no explicit long-range electrostatics. PET-MAD's energies favour large dipoles more than r²SCAN's do, so it probably exaggerates differences between layers. The slab's free faces can set its gap. The melt's height is fixed by an assumed volume for each oxide, which the added thickness mostly repeats.", "note": "This is one small glass. Its step scatters from glass to glass by 0.6 to 1.2 V, depending on the layer, so only the mean of many is a prediction. A state's shares are as the DFT code divides it among the atoms, and another division would give other shares.", "zero_of_the_shifts": "The blank only adds HfO₂ to HfO₂, which should shift nothing, yet its vacuum step lies 0.26 ± 0.05 V from that of the stack with no layer, for an unknown cause. So the zero of these shifts is unsure by about that much, and those from the blank were mostly more negative than the measured ones.", "r2SCAN": {"vacuum_step_hafnia_less_silica_eV": -3.074, "slab_gap_eV": 0.266, "highest_filled_state_shares": {"Si": 0.04, "O": 0.96, "Hf": 0.0, "Tc": 0.0}, "lowest_empty_state_shares": {"Si": 0.0, "O": 0.45, "Hf": 0.03, "Tc": 0.51}, "threshold_shift_V": 1.052, "largest_force_left_eV_per_angstrom": 0.673, "dopants": {"Tc": {"effective_coordination_number": 4.01, "oxygen_bond_angstrom": 1.731, "share_of_its_oxygens_on_Si": 0.0, "share_of_its_oxygens_on_Hf": 0.45}}, "Si_O_Si_bridges": 48, "oxygens_on_one_Si": 0, "O_O_bonds": 0}, "structure_from_the_learned_potentials": {"cell_angstrom": [10.5, 10.5, 33.0], "elements": "Si O Si O Si O Si Si O O O Si O Si O O O Si O O O O Si O Si O O O O Si O O O O O O Si Si Si Si Si O O O O O Si O O O O O O O O O Si O O O Si Si O O O Si O Si O O Si Si O O Hf Hf O O Hf O Hf O O O O Hf Hf O Hf O Hf O O Hf O O O O O Hf O Hf O O O O Hf O O O O Hf O O Hf O O Hf Hf O O Hf O Hf Hf O Hf O O O Hf O O O Hf O O O O O O Hf Hf O O Tc O O O O Tc O O O O O O O O O Tc O O Tc Tc O O Tc O O Tc O O O O O O Tc O O", "tags": "010100001111110111111101100110010010111010000111100000100001010011010010121221122121122112221112211121211111221211112211122212121221221222121222111111111111111111111111111111111111", "positions_angstrom": [[3.743, 9.258, 7.581], [4.915, 4.026, 11.122], [0.996, 9.025, 6.74], [3.552, 1.804, 10.974], [5.669, 6.847, 7.747], [3.729, 0.395, 7.795], [1.188, 6.043, 6.42], [9.689, 3.949, 6.189], [8.424, 9.286, 13.037], [2.094, 8.333, 12.682], [8.497, 4.082, 12.858], [8.717, 1.267, 9.659], [1.225, 7.469, 10.377], [1.529, 4.321, 11.139], [6.398, 7.084, 9.173], [7.83, 6.692, 13.356], [4.044, 2.829, 13.322], [7.402, 5.284, 12.708], [0.176, 4.568, 10.271], [8.996, 0.069, 10.727], [6.002, 4.763, 13.35], [1.607, 3.031, 12.16], [3.985, 4.706, 6.542], [8.83, 1.434, 12.999], [2.903, 2.044, 12.446], [5.349, 4.508, 5.616], [6.988, 3.467, 7.45], [8.632, 2.579, 10.632], [2.619, 0.563, 13.012], [10.188, 5.199, 8.855], [9.614, 4.097, 7.816], [0.244, 10.221, 12.748], [8.946, 6.193, 9.139], [3.477, 3.138, 6.78], [1.774, 5.633, 12.085], [4.702, 2.614, 8.862], [5.343, 3.488, 12.597], [8.667, 7.787, 12.503], [3.969, 3.146, 10.168], [4.295, 1.884, 7.477], [8.14, 2.647, 12.197], [2.595, 9.152, 6.432], [4.532, 5.652, 7.792], [8.241, 4.316, 5.484], [0.747, 9.041, 8.351], [2.64, 4.059, 9.96], [1.21, 7.146, 11.976], [8.137, 7.859, 10.969], [10.197, 7.268, 12.509], [8.18, 1.117, 6.445], [0.695, 7.567, 6.073], [9.844, 1.242, 8.455], [0.072, 10.287, 6.252], [0.232, 5.026, 5.603], [1.794, 9.995, 10.684], [2.716, 5.594, 6.017], [6.854, 4.629, 6.298], [5.634, 1.477, 6.665], [7.288, 1.22, 8.856], [6.534, 2.406, 12.353], [9.772, 1.103, 6.803], [9.229, 0.017, 12.359], [5.046, 8.304, 7.245], [3.22, 8.6, 8.974], [7.256, 5.461, 11.088], [7.677, 6.624, 10.047], [6.85, 6.189, 6.808], [1.735, 8.79, 9.606], [0.929, 5.877, 8.031], [10.278, 2.436, 6.005], [1.743, 9.893, 12.319], [7.044, 1.832, 7.36], [1.296, 2.975, 21.838], [2.938, 3.042, 25.504], [5.171, 1.491, 21.934], [1.689, 6.534, 27.09], [5.792, 4.788, 27.514], [10.306, 8.101, 19.951], [2.748, 10.056, 23.394], [0.542, 4.784, 27.516], [1.69, 3.036, 27.09], [2.289, 9.275, 15.482], [8.187, 3.035, 25.504], [4.229, 6.836, 21.921], [6.843, 4.765, 23.625], [9.601, 8.284, 25.986], [6.939, 3.036, 27.09], [3.361, 6.759, 15.257], [2.661, 3.073, 23.357], [0.545, 8.284, 27.51], [4.352, 8.288, 25.986], [5.466, 10.038, 25.7], [4.097, 4.895, 23.787], [5.436, 4.818, 22.151], [9.347, 2.983, 21.94], [0.544, 1.286, 27.513], [8.186, 6.539, 25.503], [6.763, 1.116, 23.28], [9.289, 8.296, 23.818], [7.968, 9.992, 23.368], [2.985, 4.79, 27.462], [8.047, 6.461, 23.426], [0.215, 6.532, 25.7], [6.497, 3.083, 21.849], [1.366, 10.078, 21.898], [1.566, 8.262, 23.572], [0.072, 8.331, 22.097], [8.229, 9.518, 19.465], [0.217, 3.036, 25.7], [2.936, 10.035, 25.502], [6.772, 9.259, 21.744], [9.602, 4.784, 25.987], [1.556, 4.867, 23.503], [3.051, 0.038, 18.152], [1.295, 6.653, 19.397], [6.58, 6.658, 21.987], [8.236, 1.29, 27.462], [1.688, 10.034, 27.087], [0.142, 1.286, 22.234], [1.54, 1.29, 23.71], [9.453, 6.54, 22.02], [9.602, 1.287, 25.986], [5.794, 1.286, 27.515], [6.938, 6.537, 27.089], [7.916, 2.968, 23.337], [2.986, 8.286, 27.46], [2.697, 6.573, 23.318], [2.986, 1.288, 27.455], [6.659, 8.238, 23.918], [8.233, 4.787, 27.458], [4.352, 4.788, 25.987], [9.294, 1.259, 23.853], [8.237, 8.287, 27.462], [8.186, 10.038, 25.504], [0.091, 4.736, 22.055], [5.465, 3.037, 25.701], [2.936, 6.537, 25.503], [5.794, 8.289, 27.513], [0.822, 0.595, 19.588], [0.213, 10.035, 25.7], [5.521, 4.868, 20.005], [4.354, 1.286, 25.984], [6.94, 10.037, 27.091], [5.465, 6.538, 25.699], [9.717, 9.194, 17.172], [8.984, 4.037, 19.138], [2.398, 8.666, 19.986], [4.465, 9.816, 22.181], [1.419, 6.6, 21.572], [4.837, 5.447, 17.399], [4.274, 4.718, 18.793], [8.341, 4.561, 17.685], [0.196, 4.139, 15.411], [8.099, 4.904, 20.302], [0.635, 7.097, 15.308], [6.093, 0.91, 20.147], [2.076, 2.304, 16.182], [2.992, 5.563, 19.684], [4.049, 1.338, 23.745], [4.096, 8.235, 23.897], [6.561, 10.026, 19.171], [9.334, 4.747, 23.823], [9.375, 10.073, 21.932], [2.385, 10.397, 19.676], [9.226, 8.09, 18.32], [3.403, 0.92, 20.694], [5.447, 8.779, 19.388], [2.106, 7.66, 15.926], [6.473, 10.482, 17.571], [4.002, 3.076, 18.544], [1.117, 3.582, 16.702], [4.043, 3.214, 21.884], [0.135, 4.896, 19.916], [7.684, 7.542, 17.945], [0.066, 3.058, 18.001], [10.165, 6.642, 17.984], [2.087, 4.875, 17.371], [5.47, 8.199, 22.464], [2.094, 7.546, 17.732], [8.511, 2.44, 19.377]]}, "structure_after_r2SCAN": {"cell_angstrom": [10.5, 10.5, 33.0], "elements": "Si O Si O Si O Si Si O O O Si O Si O O O Si O O O O Si O Si O O O O Si O O O O O O Si Si Si Si Si O O O O O Si O O O O O O O O O Si O O O Si Si O O O Si O Si O O Si Si O O Hf Hf O O Hf O Hf O O O O Hf Hf O Hf O Hf O O Hf O O O O O Hf O Hf O O O O Hf O O O O Hf O O Hf O O Hf Hf O O Hf O Hf Hf O Hf O O O Hf O O O Hf O O O O O O Hf Hf O O Tc O O O O Tc O O O O O O O O O Tc O O Tc Tc O O Tc O O Tc O O O O O O Tc O O", "tags": "010100001111110111111101100110010010111010000111100000100001010011010010121221122121122112221112211121211111221211112211122212121221221222121222111111111111111111111111111111111111", "positions_angstrom": [[3.743, 9.258, 7.581], [4.918, 4.033, 11.118], [0.996, 9.025, 6.74], [3.554, 1.823, 10.974], [5.669, 6.847, 7.747], [3.729, 0.395, 7.795], [1.188, 6.043, 6.42], [9.689, 3.949, 6.189], [8.436, 9.289, 13.045], [2.079, 8.36, 12.694], [8.495, 4.085, 12.861], [8.716, 1.273, 9.653], [1.24, 7.477, 10.38], [1.535, 4.343, 11.139], [6.398, 7.084, 9.173], [7.84, 6.693, 13.368], [4.049, 2.836, 13.32], [7.404, 5.291, 12.707], [0.178, 4.58, 10.278], [8.985, 0.075, 10.729], [6.001, 4.77, 13.35], [1.611, 3.048, 12.162], [3.985, 4.706, 6.542], [8.816, 1.441, 13.005], [2.905, 2.057, 12.44], [5.349, 4.508, 5.616], [6.988, 3.467, 7.45], [8.641, 2.585, 10.628], [2.622, 0.573, 13.006], [10.188, 5.199, 8.855], [9.614, 4.097, 7.816], [0.244, 10.259, 12.74], [8.946, 6.193, 9.139], [3.477, 3.138, 6.78], [1.778, 5.65, 12.097], [4.702, 2.614, 8.862], [5.346, 3.496, 12.588], [8.663, 7.79, 12.498], [3.969, 3.161, 10.159], [4.295, 1.884, 7.477], [8.14, 2.654, 12.184], [2.595, 9.152, 6.432], [4.532, 5.652, 7.792], [8.241, 4.316, 5.484], [0.747, 9.041, 8.351], [2.646, 4.082, 9.966], [1.21, 7.161, 11.973], [8.128, 7.862, 10.972], [10.195, 7.281, 12.495], [8.18, 1.117, 6.445], [0.695, 7.567, 6.073], [9.844, 1.242, 8.455], [0.072, 10.287, 6.252], [0.232, 5.026, 5.603], [1.788, 10.01, 10.671], [2.716, 5.594, 6.017], [6.854, 4.629, 6.298], [5.634, 1.477, 6.665], [7.288, 1.22, 8.856], [6.534, 2.416, 12.339], [9.772, 1.103, 6.803], [9.221, 0.028, 12.354], [5.046, 8.304, 7.245], [3.22, 8.6, 8.974], [7.259, 5.467, 11.093], [7.679, 6.626, 10.043], [6.85, 6.189, 6.808], [1.738, 8.794, 9.599], [0.929, 5.877, 8.031], [10.278, 2.436, 6.005], [1.736, 9.917, 12.297], [7.044, 1.832, 7.36], [1.378, 2.6, 21.761], [2.967, 2.635, 25.404], [5.229, 1.114, 21.816], [1.718, 6.127, 26.99], [5.821, 4.382, 27.414], [10.367, 7.587, 19.782], [2.762, 9.648, 23.298], [0.572, 4.378, 27.417], [1.719, 2.63, 26.99], [2.362, 9.243, 15.78], [8.216, 2.629, 25.405], [4.282, 6.712, 21.692], [6.927, 4.314, 23.55], [9.63, 7.878, 25.886], [6.968, 2.63, 26.991], [3.433, 6.732, 15.336], [2.706, 2.672, 23.259], [0.574, 7.878, 27.411], [4.381, 7.882, 25.886], [5.495, 9.631, 25.601], [4.172, 4.602, 23.657], [5.553, 4.374, 22.068], [9.416, 2.534, 21.868], [0.574, 0.88, 27.413], [8.215, 6.133, 25.404], [6.813, 0.67, 23.144], [9.282, 7.868, 23.698], [8.073, 9.629, 23.274], [3.014, 4.383, 27.362], [8.155, 5.999, 23.347], [0.244, 6.126, 25.601], [6.58, 2.673, 21.754], [1.456, 9.573, 21.773], [1.57, 7.814, 23.494], [0.137, 7.888, 21.954], [8.266, 9.239, 19.164], [0.246, 2.63, 25.6], [2.965, 9.629, 25.403], [6.77, 8.761, 21.497], [9.631, 4.378, 25.887], [1.609, 4.495, 23.384], [2.655, 0.632, 17.975], [1.294, 5.962, 19.195], [6.59, 6.25, 22.044], [8.265, 0.883, 27.362], [1.717, 9.628, 26.988], [0.22, 0.854, 22.01], [1.591, 0.861, 23.542], [9.525, 6.103, 21.921], [9.631, 0.88, 25.887], [5.823, 0.88, 27.416], [6.967, 6.131, 26.989], [7.983, 2.515, 23.244], [3.016, 7.88, 27.361], [2.739, 6.181, 23.173], [3.015, 0.882, 27.356], [6.612, 7.995, 23.825], [8.262, 4.381, 27.359], [4.381, 4.381, 25.887], [9.326, 0.797, 23.747], [8.266, 7.88, 27.362], [8.215, 9.632, 25.405], [0.132, 4.276, 21.932], [5.495, 2.63, 25.602], [2.966, 6.13, 25.404], [5.824, 7.883, 27.413], [0.653, 0.638, 19.909], [0.242, 9.629, 25.601], [5.708, 4.59, 19.954], [4.383, 0.88, 25.885], [6.969, 9.63, 26.992], [5.494, 6.132, 25.599], [9.411, 8.399, 16.963], [8.949, 3.536, 18.985], [2.534, 8.907, 19.487], [4.508, 9.446, 22.072], [1.51, 6.231, 21.391], [4.914, 5.231, 17.353], [4.449, 4.452, 18.747], [8.04, 4.003, 17.654], [0.198, 4.355, 15.359], [8.234, 4.409, 20.269], [0.713, 7.11, 15.175], [6.172, 0.561, 20.09], [2.032, 2.377, 15.771], [3.152, 5.243, 19.674], [4.093, 0.925, 23.644], [4.12, 7.829, 23.8], [6.712, 9.951, 18.802], [9.394, 4.315, 23.724], [9.424, 9.62, 21.802], [2.294, 10.572, 19.511], [9.191, 7.406, 18.292], [3.44, 0.784, 20.637], [5.56, 8.729, 18.671], [2.127, 7.584, 15.965], [6.794, 10.763, 17.334], [4.197, 2.825, 18.438], [1.046, 3.504, 16.52], [4.129, 2.868, 21.842], [0.194, 4.315, 19.826], [7.602, 6.872, 18.366], [-0.069, 2.767, 17.661], [10.044, 5.917, 17.884], [2.002, 4.59, 17.559], [5.533, 7.872, 22.36], [1.918, 7.217, 17.742], [8.56, 1.934, 19.308]]}, "run_times": ["melt and quench of 2 cells with the learned potential PET-MAD, 64 runs (180 atoms): 2,883 to 8,793 s each on 4 vCPUs (AMD EPYC, Intel Xeon).", "r²SCAN relaxation, 114 runs (180 atoms): 167 to 1,161 s each on 16 vCPUs (AMD EPYC, Intel Xeon).", "HSE06 single point, 4 runs (180 atoms): 916 to 1,909 s each on 16 vCPUs (AMD EPYC, Intel Xeon).", "r²SCAN relaxation (180 atoms): 895 s on 16 vCPUs (AMD EPYC)."]}